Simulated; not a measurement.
{"formula": "LuFe2B2", "space_group": "I4/mmm", "property": "relaxed structure and formation energy", "method": {"name": "r²SCAN", "program": "dft", "known_error": "On magnetic metals in our tests, it missed measured formation enthalpies by 0.08 eV per atom and volumes by 2% on average. Its competing phases and elements may have used one too. Put on one zero, their energies agreed within 0.13 meV per atom in nine of ten, but about one magnetic run in fifty ended in another state."}, "notes": ["A learned potential took the relaxation's first steps, and DFT finished it. No distortion of lower symmetry was looked for, except any that an order of spins or orbitals brings, so the crystal may be unstable against one.", "The hull is built from a list of measured and predicted phases of these elements, in the same method. Most of those were relaxed by a learned potential and then loosely by DFT, which in a few left the potential's cell as it was.", "In our tests the cohesive energies of 22 transition metals missed by 0.4 eV per atom on average, and a compound carries its elements' errors in proportion.", "The states at the Fermi level are averaged over about 0.1 eV.", "Our list of phases has no other structure of this formula, so none was compared.", "r²SCAN puts the magnetic metals Cr, Fe and Co too low in energy beside many of their compounds, so one that has been made can seem unstable, most of all where that element is among its competing phases. In our tests, the formation energies of CoSb, Co₂P, Zr₂Co, HfCo₂, FeGe, FeSi and Cr₃Si lay about 0.1 to 0.2 eV per atom above measured ones, but those of Pt's alloys with Cr or Fe (CrPt₃, FePt, FePt₃ and Fe₃Pt) lay about as far below.", "r²SCAN can give a metal moments that are too large, or that the real one lacks, and can choose the wrong order."], "values": {"formation_energy_eV_per_atom": -0.418, "energy_above_hull_meV_per_atom": 43, "cohesive_energy_eV_per_atom": 5.63, "band_gap_eV": 0.0, "states_at_fermi_level_per_eV_per_atom": 0.31, "unenhanced_sommerfeld_coefficient_mJ_per_K2_per_mol_of_atoms": 0.74, "density_g_per_cm3": 9.3, "volume_Å3_per_atom": 11.0, "magnetic_order": "ferromagnetic", "kind_of_order_is_decided_in_this_method": true, "net_moment_μB_per_formula_unit": 3.32, "dimensions_of_bonding": 3, "is_polar": false, "nearest_neighbours_Å": {"B–B": 1.98, "Fe–B": 2.18, "Lu–B": 2.62}, "neighbours": {"Lu": "8 B at 2.62 Å, 8 Fe at 2.90 Å and 4 Lu at 3.44 Å", "Fe": "4 B at 2.18 Å, 4 Fe at 2.43 Å and 4 Lu at 2.90 Å [FeB₄ tetrahedron, angles 104 to 112°]", "B": "1 B at 1.98 Å, 4 Fe at 2.18 Å and 4 Lu at 2.62 Å"}, "lowest_mixture_of_other_formulas": [{"formula": "LuB2", "space_group": "P6/mmm", "share_of_atoms": 0.6, "formation_energy_eV_per_atom": -0.769, "structure_is_from": "the Materials Project"}, {"formula": "Fe", "share_of_atoms": 0.4}], "energy_above_that_mixture_meV_per_atom": 43}, "structure": {"cell": {"a": 3.436, "c": 9.322}, "sites": [["Lu", "2a", 0, 0, 0], ["Fe", "4d", 0, 0.5, 0.25], ["B", "4e", 0, 0, 0.394]], "relaxed_in": "r²SCAN", "before_relaxation": {"source": "a calculated one from the Materials Project", "space_group": "I4/mmm", "cell": {"a": 3.438, "c": 9.304}, "sites": [["Lu", "2a", 0, 0, 0], ["Fe", "4d", 0, 0.5, 0.25], ["B", "4e", 0, 0, 0.3937]]}}, "measured": ["Measured at an unlisted temperature: a = 3.499 Å and c = 9.288 Å (Dopovidi Akademii Nauk Ukrains'koi RSR, Seriya A: Fiziko-Matematichni Ta Tekhnichni Nauki 40, 950, 1978; COD 1510690). The relaxed volume is 3.2% smaller. Only the cell is compared, since that entry's coordinates are uncertain."], "notes_on_the_results": {"notes": ["The formation energy is relative to hcp Lu (ferromagnetic in r²SCAN, unlike the real metal; the moments lower it by about 25 meV per atom), ferromagnetic bcc Fe and α-rhombohedral B.", "The relaxed crystal is itself among the listed phases, one from the Materials Project, and the Materials Project or the COD lists a sample in its space group."]}, "run_times": {"relaxation_and_ground_state": ["r²SCAN single point, 17 runs: from 6 s (5 atoms, 864 k-points, light settings) to 16 s (10 atoms, 432 k-points, spin-polarised, light settings) on 4 vCPUs (AMD EPYC), summing to 3.0 min.", "r²SCAN single point, 3 runs (spin-polarised, light settings): from 7 s (10 atoms, 512 k-points) to 12 s (20 atoms, 256 k-points) on 16 vCPUs (AMD EPYC), summing to 28 s.", "r²SCAN relaxation (5 atoms, 800 k-points, spin-polarised, 8 steps): 25 s on 4 vCPUs (AMD EPYC).", "r²SCAN relaxation, 2 runs (spin-polarised): 8 s (10 atoms, 324 k-points, 5 steps) and 9 s (5 atoms, 1,600 k-points, 6 steps) on 16 vCPUs (AMD EPYC).", "r²SCAN single point, 2 runs (5 atoms, spin-polarised): 22 s (864 k-points, light settings) and 98 s (1,600 k-points) on 4 vCPUs (AMD EPYC).", "r²SCAN relaxation (5 atoms, 800 k-points, spin-polarised, 6 steps): 3.0 min on 4 vCPUs (AMD EPYC).", "r²SCAN single point with band energies (5 atoms, 1,600 k-points, bands at 348 k-points, spin-polarised): 11 s on 16 vCPUs (AMD EPYC).", "Together these used 48 vCPU-minutes."]}}